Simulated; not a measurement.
{"formula": "Na3In(PO4)2", "space_group": "C2/m", "property": "Seebeck coefficient against doping and temperature", "of": {"carriers": "electrons"}, "method": {"name": "Boltzmann equation at a constant relaxation time, on HSE06's bands with spin–orbit coupling, as our own script fitted them to its levels and r²SCAN's", "program": "The DFT code and BoltzTraP2 26.3.1", "known_error": "In our only tests with gaps over 1 eV in r²SCAN, on three oxides and TiCoSb, whose gaps reach 2.2 eV, it fell short of all 14 measured coefficients, typically by a third."}, "notes": ["BoltzTraP2 interpolated the bands from 209 k-points that symmetry leaves distinct, and misses further points near the edges by about 1 meV.", "Each mass is that of one parabolic band with as many electrons and the same conductivity or Seebeck coefficient.", "The values without an axis are for grains of all orientations side by side. In so low a symmetry the axes are the conductivity's principal ones, which are found anew at each doping and temperature.", "While one sign of carrier conducts, the coefficient depends on how the relaxation time changes with energy, and not on its length. The second set of values has scattering in proportion to the density of states, which in doped crystals missed measurements by more, nearly always falling short, and sometimes had the wrong sign.", "The highest power factor is sought among the dopings of 10¹⁷ to 10²¹ per cm³ that give the coefficient the carriers' own sign, and leave the Fermi level within 0.5 eV of the gap.", "Doping only moves the Fermi level in the static crystal's bands, which is crude at 10²¹ per cm³. Phonon drag and polarons are left out, and whether the crystal can be so doped or so heated isn't calculated.", "The remaining notes are on the crystal's structure and ground state.", "The gap in r²SCAN is typically 20 to 30% too narrow, by our tests."], "caution": "Some of these results are doubtful; see the notes after them.", "values": {"net_doping_per_cm3": [1e+18, 1e+19, 1e+20, 1e+21], "seebeck_coefficient_microvolt_per_K": {"300 K": [-409, -218, -72, null], "600 K": [-500, -304, -129, null], "900 K": [-554, -357, -172, null]}, "seebeck_coefficient_with_scattering_by_density_of_states_microvolt_per_K": {"300 K": [-359, -174, -45, null], "600 K": [-449, -255, -89, null], "900 K": [-501, -304, -124, null]}, "seebeck_coefficient_by_axis_microvolt_per_K": {"best conducting": {"300 K": [-410, -218, -73, null], "600 K": [-502, -306, -132, null], "900 K": [-558, -361, -177, null]}, "second": {"300 K": [-409, -218, -71, null], "600 K": [-500, -304, -129, null], "900 K": [-553, -356, -172, null]}, "third": {"300 K": [-408, -217, -70, null], "600 K": [-498, -302, -126, null], "900 K": [-549, -352, -166, null]}}, "conductivity_over_relaxation_time_1e18_per_ohm_m_s": {"300 K": [0.054, 0.53, 5.1, null], "600 K": [0.052, 0.51, 4.9, null], "900 K": [0.049, 0.49, 4.8, null]}, "conductivity_over_relaxation_time_by_axis_1e18_per_ohm_m_s": {"best conducting": {"300 K": [0.063, 0.63, 6.0, null], "600 K": [0.061, 0.61, 5.9, null], "900 K": [0.06, 0.59, 5.8, null]}, "second": {"300 K": [0.053, 0.53, 5.0, null], "600 K": [0.051, 0.51, 4.8, null], "900 K": [0.049, 0.48, 4.7, null]}, "third": {"300 K": [0.045, 0.44, 4.1, null], "600 K": [0.042, 0.42, 4.0, null], "900 K": [0.04, 0.4, 3.8, null]}}, "fermi_level_above_the_conduction_band_bottom_eV": {"300 K": [-0.06, 0.01, 0.14, null], "600 K": [-0.17, -0.05, 0.13, null], "900 K": [-0.31, -0.12, 0.1, null]}, "conductivity_mass_in_electron_masses": {"300 K": [0.53, 0.53, 0.56, null], "600 K": [0.55, 0.55, 0.57, null], "900 K": [0.57, 0.57, 0.59, null]}, "seebeck_mass_in_electron_masses": {"300 K": [0.52, 0.52, 0.53, null], "600 K": [0.53, 0.53, 0.54, null], "900 K": [0.53, 0.53, 0.54, null]}, "highest_power_factor_over_relaxation_time_1e10_W_per_m_K2_s": {"300 K": 3.0, "600 K": 8.2, "900 K": 15}, "doping_at_that_power_factor_per_cm3": {"300 K": 3e+19, "600 K": 9e+19, "900 K": 2e+20}, "seebeck_coefficient_at_that_power_factor_microvolt_per_K": {"300 K": -129, "600 K": -134, "900 K": -138}, "gap_of_these_bands_eV": 5.37}, "structure": {"cell": {"a": 8.635, "b": 5.466, "c": 7.023, "beta": 90.14}, "sites": [["Na", "2a", 0, 0, 0], ["Na", "4i", 0.3104, 0, 0.7854], ["In", "2c", 0, 0, 0.5], ["P", "4i", 0.3469, 0, 0.2775], ["O", "4i", 0.2454, 0, 0.4571], ["O", "4i", 0.2493, 0, 0.099], ["O", "8j", 0.0452, 0.2701, 0.7213]], "relaxed_in": "r²SCAN", "starting_structure": "a calculated one from the Materials Project"}, "ground_state": {"method": "r²SCAN", "program": "dft", "energy_above_hull_meV_per_atom": 0, "magnetic_order": "none"}, "notes_on_the_results": {"notes": ["The bands are r²SCAN's, corrected by a fit to HSE06's own levels at 49 k-points. Near the edges the fit misses a point that is left out of it by about 2 meV, on average.", "The bands have a gap of 5.37 eV, against a gap of 4.24 eV in r²SCAN with spin–orbit coupling.", "Within 0.3 eV of their bottom, the conduction bands have minima at Γ (one valley).", "A null Seebeck coefficient at one doping is where the Fermi level would lie over 0.5 eV beyond the gap, which wasn't calculated."]}, "run_times": {"this_property": ["r²SCAN+SOC single point with band energies, 5 runs (14 atoms, 64 k-points): from 8 s (bands at 6 k-points) to 24 s (bands at 125 k-points) on 16 vCPUs (AMD EPYC), summing to 70 s.", "Gaussian-process model of a hybrid's correction to the bands, 3 runs: 1 s each on 4 vCPUs (Intel Xeon), summing to 3 s.", "HSE06+SOC single point with band energies, 2 runs (14 atoms, 24 k-points, light settings): 56 s (bands at 17 k-points) and 64 s (bands at 21 k-points) on 16 vCPUs (AMD EPYC).", "BoltzTraP2, band interpolation and Boltzmann transport (14 atoms, 7 bands, 209 irreducible k-points): 5 s on 4 vCPUs (Intel Xeon).", "BoltzTraP2, band interpolation and search for valleys (14 atoms, 7 bands, 209 irreducible k-points): 3 s on 4 vCPUs (Intel Xeon).", "Together these used 51 vCPU-minutes."]}}